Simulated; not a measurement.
{"formula": "BaPdAgAu", "space_group": "R3m", "property": "electric field gradients and quadrupole couplings", "method": {"name": "r²SCAN", "program": "our DFT code", "known_error": "These runs use's own PAW data, which differ from the ground state's."}, "notes": ["The gradients are for atoms at rest. Vzz is the tensor's principal value of largest size. A coupling is the size of eQVzz/h, for the isotope's tabulated quadrupole moment Q (Stone, IAEA, INDC(NDS)-0833, 2021).", "Spin–orbit coupling is left out, which can move the gradients at and beside Au. In our tests it moved some heavy elements' by next to nothing, and Bi's in Bi₂Se₃ by over half."], "caution": "Some of these results are doubtful; see the notes after them.", "structure": {"cell": {"a": 4.709, "c": 16.111}, "sites": [["Ba", "3a", 0, 0, 0], ["Pd", "3a", 0, 0, 0.1912], ["Ag", "3a", 0, 0, 0.502], ["Au", "3a", 0, 0, 0.8025]], "relaxed_in": "r²SCAN", "starting_structure": "a calculated one from the Alexandria database"}, "values": {"sites": {"Ba": {"Vzz_1e21_V_per_m2": -11.1, "asymmetry": 0.0, "isotope": "137Ba", "quadrupole_coupling_size_MHz": 63.4, "highest_NQR_line_MHz": 31.7}, "Pd": {"Vzz_1e21_V_per_m2": 9.97, "asymmetry": 0.0, "isotope": "105Pd", "quadrupole_coupling_size_MHz": 159, "highest_NQR_line_MHz": 47.7}, "Ag": {"Vzz_1e21_V_per_m2": 12.2, "asymmetry": 0.0}, "Au": {"Vzz_1e21_V_per_m2": 34.3, "asymmetry": 0.0, "Vzz_axis": "along c", "isotope": "197Au", "quadrupole_coupling_size_MHz": 454, "highest_NQR_line_MHz": 227}}}, "ground_state": {"method": "r²SCAN", "program": "our DFT code", "energy_above_hull_meV_per_atom": 90, "magnetic_order": "none"}, "notes_on_the_results": {"notes": ["By Löwdin's projections in our DFT code, Au's d orbitals hold 9.73 electrons, and dxy + dx²−y² − (dxz + dyz)/2 − dz² is −0.01, with z along the axis of Vzz. These counts move charge from anions to cations, so they compare only between sites with like neighbours, and to about 0.03 electron. A positive imbalance makes Vzz more positive, but uneven p orbitals, which aren't counted, often outweigh it.", "The gradient at Pd is what is left of large parts that cancel. In our repeats of gradients over 0.3 × 10²¹ V/m² that passed our other checks, our DFT code's and VASP's sizes differed by over a quarter at 3 of 36 sites of Pd.", "The gradient at Au is less sure than the known error says. Those of linear gold(I) were 11 to 38% too small, and those of square-planar gold(III) up to 1.9 mm/s off, most of all where the measured one is near zero.", "At Ba, Pd and Ag, a coarser mesh of k-points may change the gradient by up to a quarter, or by 0.04 × 10²¹ V/m² where it is small."]}, "run_times": {"this_property": ["Our DFT code, r²SCAN single point with electric field gradients (4 atoms, 12,348 k-points): 4.8 min on 4 vCPUs (Intel Xeon).", "Our DFT code, r²SCAN single point with electric field gradients on a coarser k-mesh as a check (4 atoms, 4,500 k-points): 59 s on 4 vCPUs (Intel Xeon).", "Our DFT code, r²SCAN single point (4 atoms, 1,960 k-points): 40 s on 4 vCPUs (Intel Xeon).", "Together these used 26 vCPU-minutes."]}}